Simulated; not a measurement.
{"formula": "Ti5GaSb3", "space_group": "P6_3/mcm", "property": "relaxed structure and formation energy", "method": {"name": "r²SCAN", "program": "dft", "known_error": "On compounds other than oxides and halides in our tests, it missed measured formation enthalpies by 0.06 eV per atom and volumes by 1.6% on average. Its competing phases and elements may have used any of our builds. Put on one zero, their energies agreed within 0.13 meV per atom in nine of ten, but about one magnetic run in fifty ended in another state."}, "notes": ["A learned potential took the relaxation's first steps, and DFT finished it. No distortion of lower symmetry was looked for, except any that an order of spins or orbitals brings, so the crystal may be unstable against one.", "The values with spin–orbit coupling rest on a further run, with no atom moved. All the others leave it out.", "The hull is built from a list of measured and predicted phases of these elements, in the same method. Most of those were relaxed by a learned potential and then loosely by DFT, which in a few left the potential's cell as it was.", "In our tests the cohesive energies of 22 transition metals missed by 0.4 eV per atom on average, and a compound carries its elements' errors in proportion.", "The states at the Fermi level are averaged over about 0.1 eV.", "A label such as Ti1 counts that element's sites, in the structure's order.", "The formation energy is relative to ω-Ti (lower in r²SCAN than its usual form), α-Ga and rhombohedral Sb.", "Our list of phases has no other structure of this formula, so none was compared."], "structure": {"cell": {"a": 8.205, "c": 5.503}, "sites": [["Ti", "4d", "1/3", "2/3", 0], ["Ti", "6g", 0.2687, 0, 0.25], ["Ga", "2b", 0, 0, 0], ["Sb", "6g", 0.6114, 0, 0.25]], "relaxed_in": "r²SCAN", "before_relaxation": {"source": "a calculated one from the Open Quantum Materials Database", "space_group": "P6_3/mcm", "cell": {"a": 8.221, "c": 5.524}, "sites": [["Ti", "4d", "1/3", "2/3", 0], ["Ti", "6g", 0.2702, 0, 0.25], ["Ga", "2b", 0, 0, 0], ["Sb", "6g", 0.6121, 0, 0.25]]}}, "values": {"formation_energy_eV_per_atom": -0.624, "energy_above_hull_meV_per_atom": 0, "cohesive_energy_eV_per_atom": 4.39, "band_gap_eV": 0.0, "states_at_fermi_level_per_eV_per_atom": 0.53, "unenhanced_sommerfeld_coefficient_mJ_per_K2_per_mol_of_atoms": 1.25, "density_g_per_cm3": 6.98, "volume_Å3_per_atom": 17.82, "magnetic_order": "none", "formation_energy_with_spin_orbit_eV_per_atom": -0.623, "band_gap_with_spin_orbit_eV": 0.0, "states_at_fermi_level_with_spin_orbit_per_eV_per_atom": 0.51, "dimensions_of_bonding": 3, "is_polar": false, "nearest_neighbours_Å": {"Ti–Ga": 2.6, "Ti–Ti": 2.75, "Ti–Sb": 2.81}, "neighbours": {"Ti1": "8 Ti (2 at 2.75 and 6 at 3.33 Å) and 6 Sb at 2.89 Å", "Ti2": "2 Ga at 2.60 Å, 5 Sb (1 at 2.81, 2 at 2.83 and 2 at 2.92 Å) and 4 Ti at 3.33 Å", "Ga": "6 Ti at 2.60 Å and 2 Ga at 2.75 Å", "Sb": "9 Ti at 2.81 to 2.92 Å and 2 Sb at 3.30 Å"}, "shortest_distances_of_other_pairs_Å": {"Ga–Sb": 3.47}, "lowest_mixture_of_other_formulas": [{"formula": "Ti5GaSb2", "space_group": "I4/mcm", "share_of_atoms": 0.533, "formation_energy_eV_per_atom": -0.617, "structure_is_from": "OQMD"}, {"formula": "TiSb", "space_group": "P6_3/mmc", "share_of_atoms": 0.4, "formation_energy_eV_per_atom": -0.567, "structure_is_from": "the Materials Project"}, {"formula": "TiGa2", "space_group": "I4_1/amd", "share_of_atoms": 0.067, "formation_energy_eV_per_atom": -0.483, "structure_is_from": "the Materials Project"}], "energy_above_that_mixture_meV_per_atom": -36}, "notes_on_the_results": {"notes": ["The relaxed crystal is itself among the listed phases, one from OQMD.", "No lower state came from starting with parallel or opposed spins."]}, "run_times": {"relaxation_and_ground_state": ["The learned potential PET-MAD, first guess at the structure, which DFT may not use (18 atoms): 9 s on 4 vCPUs (AMD EPYC).", "r²SCAN single point, 13 runs: from 15 s (18 atoms, 175 k-points, light settings) to 6.8 min (36 atoms, 100 k-points, spin-polarised, light settings) on 4 vCPUs, summing to 18 min.", "r²SCAN relaxation (18 atoms, 175 k-points, 5 steps): 30 s on 4 vCPUs (Intel Xeon 6975P-C).", "r²SCAN single point with band energies (18 atoms, 175 k-points, bands at 78 k-points): 24 s on 4 vCPUs (AMD EPYC).", "r²SCAN single point with density of states (18 atoms, 96 k-points, 768-point k-mesh for the density of states): 50 s on 4 vCPUs (Intel Xeon Platinum 8124M).", "r²SCAN+SOC single point with density of states (18 atoms, 96 k-points, 768-point k-mesh for the density of states): 55 s on 16 vCPUs (AMD EPYC).", "Together these used 93 vCPU-minutes."]}}